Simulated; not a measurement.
{"formula": "Cu2MnSiSe4", "space_group": "Pmn2_1", "property": "electric field gradients and quadrupole couplings", "method": {"name": "r²SCAN", "program": "dft", "known_error": "In our tests on 74 crystals, none a known magnet or with a U, 83 quadrupole couplings lay typically 10% from the measured ones, but small ones can be far off, and in four salts with nearly degenerate d orbitals Fe's Mössbauer splittings were mostly 1.6 to 3 times too large."}, "notes": ["The gradients are for atoms at rest. Vzz is the tensor's principal value of largest size. A coupling is the size of eQVzz/h, for the isotope's tabulated quadrupole moment Q (Stone, IAEA, INDC(NDS)-0833, 2021). A site's number counts its element's sites in the structure's order.", "The gradients are those of the magnetic state, whose order, uneven filling of the orbitals or slight distortion can give a site a gradient or an asymmetry that the structure's symmetry forbids. Where it makes a site's atoms differ, the largest is given. An NQR line leaves out the hyperfine field of that order, which would split it.", "The remaining notes are on the crystal's structure and ground state.", "r²SCAN can choose the wrong magnetic order, or give one to a crystal that really has none."], "caution": "Some of these results are doubtful; see the notes after them.", "structure": {"cell": {"a": 7.906, "b": 6.755, "c": 6.498}, "sites": [["Cu", "4b", 0.2521, 0.1765, 0], ["Mn", "2a", 0, 0.6544, 0.0099], ["Si", "2a", 0, 0.3257, 0.5094], ["Se", "2a", 0, 0.3085, 0.1552], ["Se", "2a", 0, 0.6488, 0.6181], ["Se", "4b", 0.2343, 0.161, 0.6314]], "relaxed_in": "r²SCAN", "starting_structure": "a calculated one from the Materials Project"}, "values": {"sites": {"Cu": {"Vzz_1e21_V_per_m2": -1.49, "asymmetry": 0.83, "Vzz_axis": "at 45° to its shortest bond (to Se)", "isotope": "63Cu", "quadrupole_coupling_size_MHz": 7.91, "highest_NQR_line_MHz": 4.39}, "Mn": {"Vzz_1e21_V_per_m2": 1.6, "asymmetry": 0.06, "isotope": "55Mn", "quadrupole_coupling_size_MHz": 12.8, "highest_NQR_line_MHz": 3.83}, "Si": {"Vzz_1e21_V_per_m2": 0.27, "asymmetry": 0.33}, "Se1": {"Vzz_1e21_V_per_m2": 25.6, "asymmetry": 0.01}, "Se2": {"Vzz_1e21_V_per_m2": 23.9, "asymmetry": 0.16}, "Se3": {"Vzz_1e21_V_per_m2": 23.5, "asymmetry": 0.03}}}, "ground_state": {"method": "r²SCAN", "program": "dft", "energy_above_hull_meV_per_atom": 3, "magnetic_order": "antiferromagnetic"}, "notes_on_the_results": {"notes": ["By Löwdin's projections, Cu's d orbitals hold 9.84 electrons, and dxy + dx²−y² − (dxz + dyz)/2 − dz² is −0.01, with z along the axis of Vzz. These counts move charge from anions to cations, so they compare only between sites with like neighbours, and to about 0.03 electron. A positive imbalance makes Vzz more positive, but uneven p orbitals, which aren't counted, often outweigh it.", "Where the asymmetry is near 1, Vzz's sign and axis say little.", "The remaining notes are on the crystal's structure and ground state.", "Without a U, the gap in r²SCAN of a compound with moments on an open d shell can be several times too narrow."]}, "run_times": {"this_property": ["r²SCAN single point with electric field gradients (32 atoms, 54 k-points, spin-polarised): 2.6 min on 16 vCPUs (AMD EPYC).", "r²SCAN single point (32 atoms, 54 k-points, spin-polarised): 3.2 min on 16 vCPUs (AMD EPYC).", "Together these used 93 vCPU-minutes."]}}